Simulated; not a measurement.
{"formula": "PbZrO3", "space_group": "Amm2", "property": "point defect", "of": {"defect": "O vacancy", "site": ["O", "4e", 0.5, 0.2342, 0.1516]}, "method": {"name": "DD-RSH-CAM supercell at one k-point, with the atoms held where r²SCAN left them after a search in PBEsol, and corrected for its size", "program": "VASP 6.6.1, with our DFT code for the band gap and the permittivities, and pydefect 0.10.1 for the correction", "known_error": "Seven anion vacancies' levels were 0.2 eV from measured ones on average."}, "notes": ["The study in r²SCAN has these doubts. A charge more negative than −2 would be unusual for this defect, and isn't counted. Its last electrons may be trapped on the host's atoms beside it. Whether a charge more negative than −2 is stable isn't known, since that turns on an energy that this method can't give. The hybrid ran only on its structures, so a level beside a charge of −4 isn't settled here either.", "The remaining notes are on the crystal's structure and ground state.", "A real form can lie above another if it is made at high pressure or temperature. DFT can also misrank two forms, as r²SCAN puts rutile above anatase, and hcp Co above bcc.", "The gap in r²SCAN is typically 20 to 30% too narrow, by our tests.", "With spin–orbit coupling a gap in r²SCAN is usually too narrow, so it needn't be nearer the real one than the gap without."], "caution": "Some of these results are doubtful; see the notes after them.", "structure": {"cell": {"a": 4.134, "b": 5.894, "c": 6.024}, "sites": [["Pb", "2a", 0, 0, 0], ["Zr", "2b", 0.5, 0, 0.4408], ["O", "2a", 0, 0, 0.389], ["O", "4e", 0.5, 0.2342, 0.1516]], "relaxed_in": "r²SCAN", "starting_structure": "a calculated one from the Materials Project"}, "values": {"host_band_gap_eV": 4.19, "stable_charges": [2, 0, -2], "further_charges_may_be_stable": true, "transition_levels": [{"charges": "+2/0", "above_valence_band_eV": 3.31, "below_conduction_band_eV": 0.88}, {"charges": "0/-2", "above_valence_band_eV": 3.85, "below_conduction_band_eV": 0.34}]}, "ground_state": {"method": "r²SCAN", "program": "our DFT code", "energy_above_hull_meV_per_atom": 41, "magnetic_order": "none"}, "notes_on_the_results": {"notes": ["By its imaginary polar vibration the perfect crystal would distort at 0 K, and these numbers are for the undistorted form.", "Charges from +2 to −4 were calculated, in a supercell of 60 atoms whose images lie 10.2 Å apart. There, at one mean-value k-point, away from Γ, VASP relaxed 17 defect structures with PBEsol, and then, with r²SCAN, the best at each charge that the defect held. A relaxation stops, often at its first step in the second functional, once it is predicted to gain under 4 meV more in the first or 8 meV in the second, and that gain is counted. One that runs out of steps may have up to 50 meV left. The size correction (after Kumagai and Oba) uses a static permittivity taken as 21 to over 200 by axis. In our DFT code's perturbation theory with r²SCAN a polar vibration is imaginary, at 79i cm⁻¹, so the crystal has no static permittivity of its own, and that vibration is taken as real and very soft. Of two sites it is on the one that is lowest at a charge of +2, by 0.24 eV in PBEsol. Its other charges were started only there, and on another site its levels may differ.", "VASP then ran DD-RSH-CAM on seven of the defect's structures and on the perfect cell, with the atoms held. Those are the states that were stable in r²SCAN or might become so, and the hybrid hasn't tested any other charge. The valence-band top is the perfect cell's highest level, moved by r²SCAN's step from its k-point to the true top, and the gap of 4.2 eV is DD-RSH-CAM's by our DFT code. These values leave out spin–orbit coupling, which narrows the ground state's gap by 0.28 eV. DD-RSH-CAM's share of exact exchange falls from 100% at short range to 18% at long range, which is the inverse of the crystal's electronic permittivity, and is half way between at 0.4 Å. Where a band edge is made of d levels whose shell isn't full, DD-RSH-CAM's gap can be far too wide: by 1 to 3 eV in the monoxides from MnO to NiO (Liu et al., 2020, J. Phys.: Condens. Matter 32, 015502). In our tests it is 0.7 eV too wide in TiO₂, whose shell is empty, and in LiCoO₂, whose cobalt has no moment, it is 6.5 eV where HSE06 gives 4.2.", "As the Fermi level rises through the gap, the defect's charge seems to go from +2 to 0, then −2, then −4. (+2/0) lies 3.31 eV above the valence-band top and 0.88 eV below the conduction-band bottom. It takes more than one electron at once (negative U), and there the charge +1 lies 0.20 eV higher. (0/−2) lies 3.85 eV above the valence-band top and 0.34 eV below the conduction-band bottom. It takes more than one electron at once (negative U), and there the charge −1 lies 0.25 eV higher. (−2/−4) isn't settled, and came out 4.09 eV above the valence-band top and 0.10 eV below the conduction-band bottom. It takes more than one electron at once (negative U), and there the charge −3 lies 0.21 eV higher.", "Counting from the valence-band top, the study from r²SCAN's energies, in HSE06's gap of 3.7 eV, has (+2/0) at 2.83 eV; (0/−2) at 3.48 eV; (−2/−4) at 3.57 eV. That puts (+2/0) 0.86 eV, (0/−2) 0.21 eV and (−2/−4) 0.12 eV below HSE06's conduction-band bottom. Not all of that study's levels are settled.", "At a charge of +2, its 2 nearest Zr (at first 2.02 to 2.22 Å away) move about 0.2 Å outwards. At a charge of 0, its 2 nearest Zr (at first 2.02 to 2.22 Å away) move about 0.2 Å outwards. At a charge of −2, its 2 nearest Zr (at first 2.02 to 2.22 Å away) move about 0.05 Å outwards. At a charge of −4, its 2 nearest Zr (at first 2.02 to 2.22 Å away) move about 0.25 Å inwards.", "At a charge of −3, DD-RSH-CAM leaves a force of 0.7 eV/Å, net of any in the perfect cell, on an atom of a localised state that misses being stable by 0.21 eV, so that state might gain up to some tenths of an eV by relaxing.", "At a charge of −3 at least one starting structure didn't settle, or rearranged the whole cell, and is left out. That near the conduction-band bottom, and at so high a charge, (−2/−4) may not lie in the gap at all, given the error of the correction for the cell's size.", "The remaining notes are on the crystal's structure and ground state.", "Another structure of this formula, a measured one (COD 2003071) in space group Pbam, lies 8 meV per atom below the crystal."]}, "run_times": {"this_property": ["Our DFT code, r²SCAN DFPT permittivity and Born charges with their ground state (5 atoms, 128 k-points, 128-point k-mesh for the density and further k-points of its own for the field's response): 14 s on 4 vCPUs (AMD EPYC).", "Our DFT code, RPA@r²SCAN dielectric matrix at one q-point with its ground state (5 atoms, 8 k-points, 659 empty bands, 150 eV screening cutoff): 8 s on 4 vCPUs (AMD EPYC).", "Our DFT code, DD-RSH-CAM single point (5 atoms, 105 k-points): 17 s on 16 vCPUs (AMD EPYC).", "Our DFT code, DD-RSH-CAM's screened stand-in single point with band energies (5 atoms, 105 k-points, bands at 5 k-points): 35 s on 16 vCPUs (AMD EPYC).", "Our DFT code, r²SCAN single point (5 atoms, 128 k-points): 8 s on 4 vCPUs (Intel Xeon).", "Our DFT code, HSE06 single point with band energies (5 atoms, 105 k-points, bands at 5 k-points): 24 s on 16 vCPUs (AMD EPYC).", "Our DFT code, r²SCAN single point with band energies (5 atoms, 250 k-points, bands at 4 k-points): 6 s on 4 vCPUs (AMD EPYC).", "Our DFT code, r²SCAN DFPT Γ-point phonons, permittivity and Born charges with their ground state (5 atoms, 128 k-points, 128-point k-mesh for the density and further k-points of its own for the field's response): 40 s on 4 vCPUs (Intel Xeon).", "pydefect, finite-size charge corrections, 27 runs: 1 to 3 s each on 4 vCPUs, summing to 54 s.", "Its runs, timed or not, include those on the perfect crystal, and the semilocal search for the defect's structures."]}}